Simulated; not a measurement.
{"formula": "AcMn2PaO8", "space_group": "I-4", "property": "band gap", "method": {"name": "HSE06, without phonons or spin–orbit coupling, but for the values that name the coupling", "program": "dft", "known_error": "In our tests on 44 magnetic insulators of 3d metals, HSE06 missed the measured gap, mostly an edge of absorption, by 0.7 eV on average, and was usually too wide."}, "notes": ["Whether the gap is direct is judged in the zone of the magnetic cell, which is twice as large as the crystal's primitive cell and folds its bands.", "Excitations within a partly filled d shell can absorb light far below this gap.", "That is with the moments along c, and is only an estimate, since a magnet's band edges may be other states in the two methods.", "The remaining notes are on the crystal's structure and ground state.", "Few compounds of Pa have been made, so a missing competing phase is likelier than usual.", "r²SCAN+U can choose the wrong magnetic order, or give one to a crystal that really has none."], "values": {"band_gap_eV": 2.73, "gap_type": "indirect, but nearly direct", "least_direct_gap_eV": 2.74, "band_gap_with_spin_orbit_eV": 2.6, "sizes_of_the_largest_moments_within_atomic_spheres_μB": {"Mn": 3.24}}, "structure": {"cell": {"a": 5.223, "c": 11.815}, "sites": [["Mn", "2a", 0, 0, 0], ["Mn", "2c", 0, 0.5, 0.25], ["Ac", "2b", 0, 0, 0.5], ["Pa", "2d", 0, 0.5, 0.75], ["O", "8g", 0.1305, 0.2427, 0.9238], ["O", "8g", 0.1762, 0.7873, 0.3101]], "relaxed_in": "r²SCAN+U (U = 1.7 eV on Mn)", "starting_structure": "a calculated one from the Alexandria database"}, "ground_state": {"method": "r²SCAN+U", "program": "dft", "energy_above_hull_meV_per_atom": 203, "band_gap_eV": 1.52, "band_gap_with_spin_orbit_eV": 1.39, "magnetic_order": "antiferromagnetic"}, "notes_on_the_results": {"notes": ["The gap with spin–orbit coupling is HSE06's, less the 0.13 eV that the coupling takes from the gap in r²SCAN+U on this structure."]}, "run_times": {"this_property": ["HSE06 single point with band energies (24 atoms, 18 k-points, bands at 11 k-points, spin-polarised): 9.5 min on 32 vCPUs (AMD EPYC)."]}}